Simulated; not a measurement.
{"formula": "La3RuCu", "space_group": "C2/m", "property": "electric field gradients and quadrupole couplings", "method": {"name": "r²SCAN", "program": "dft", "known_error": "In our tests on 74 crystals, 83 quadrupole couplings of various elements lay typically 10% from the measured ones, and within 25% four times in five, though small ones can be far off."}, "notes": ["The gradients are for atoms at rest. Vzz is the tensor's principal value of largest size. A coupling is the size of eQVzz/h, for the isotope's tabulated quadrupole moment Q (Stone, IAEA, INDC(NDS)-0833, 2021). A site's number counts its element's sites in the structure's order.", "At La1, La2, La3 and Ru, a coarser mesh of k-points may change the gradient by up to a quarter, or by 0.04 × 10²¹ V/m² where it is small."], "caution": "Some of these results are doubtful; see the notes after them.", "structure": {"cell": {"a": 10.761, "b": 6.608, "c": 8.533, "beta": 117.81}, "sites": [["La", "4i", 0.0432, 0, 0.2811], ["La", "4i", 0.3034, 0, 0.1336], ["La", "4i", 0.3218, 0, 0.7074], ["Ru", "4g", 0, 0.2577, 0], ["Cu", "4h", 0, 0.319, 0.5]], "relaxed_in": "r²SCAN", "starting_structure": "a calculated one from the Alexandria database"}, "values": {"sites": {"La1": {"Vzz_1e21_V_per_m2": 7.11, "asymmetry": 0.25, "isotope": "139La", "quadrupole_coupling_size_MHz": 35.4, "highest_NQR_line_MHz": 7.54}, "La2": {"Vzz_1e21_V_per_m2": 5.93, "asymmetry": 0.39, "isotope": "139La", "quadrupole_coupling_size_MHz": 29.6, "highest_NQR_line_MHz": 6.23}, "La3": {"Vzz_1e21_V_per_m2": 8.14, "asymmetry": 0.84, "isotope": "139La", "quadrupole_coupling_size_MHz": 40.5, "highest_NQR_line_MHz": 8.03}, "Ru": {"Vzz_1e21_V_per_m2": 11.5, "asymmetry": 0.41, "isotope": "101Ru", "quadrupole_coupling_size_MHz": 128, "highest_NQR_line_MHz": 37.4}, "Cu": {"Vzz_1e21_V_per_m2": 4.15, "asymmetry": 0.54, "Vzz_axis": "at 90° to its shortest bond (to Cu)", "isotope": "63Cu", "quadrupole_coupling_size_MHz": 22.1, "highest_NQR_line_MHz": 11.6}}}, "ground_state": {"method": "r²SCAN", "program": "dft", "energy_above_hull_meV_per_atom": 70, "magnetic_order": "none"}, "notes_on_the_results": {"notes": ["By Löwdin's projections, Cu's d orbitals hold 9.72 electrons, and dxy + dx²−y² − (dxz + dyz)/2 − dz² is +0.02, with z along the axis of Vzz. These counts move charge from anions to cations, so they compare only between sites with like neighbours, and to about 0.03 electron. A positive imbalance makes Vzz more positive, but uneven p orbitals, which aren't counted, often outweigh it.", "Where the asymmetry is near 1, Vzz's sign and axis say little."]}, "run_times": {"this_property": ["r²SCAN single point with electric field gradients, 2 runs (10 atoms): 24 s (700 k-points) and 89 s (1,521 k-points) on 16 vCPUs (Intel Xeon).", "r²SCAN single point (10 atoms, 360 k-points): 17 s on 16 vCPUs (Intel Xeon).", "Together these used 35 vCPU-minutes."]}}